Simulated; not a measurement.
{"formula": "EuOs2P2", "space_group": "I4/mmm", "property": "shifts of the vibrations at Γ with pressure", "method": {"name": "harmonic modes at Γ, from force constants by displacements in r²SCAN, in cells with 2% less and more volume, with the shape and atoms relaxed, in the same magnetic order", "program": "The DFT code, with our own scripts for the modes and their slopes", "known_error": "In our only test on a metal, Sb, the slope was nearly twice the measured one, while in 14 insulators without moments, half of 62 measured slopes, all under 10 cm⁻¹ per GPa, were met within 0.4."}, "notes": ["A Grüneisen parameter is −d ln ν/d ln V, and a slope is that times the frequency over the bulk modulus, both at zero pressure and 0 K.", "In our tests, two codes' Grüneisen parameters differed by up to 0.15 for lines above 170 cm⁻¹, and mostly by up to 0.4 for those from 90 to 150, and none under 90 was compared. For a line near 90 cm⁻¹ that pressure softens fast, they were −5.9 and −4.4.", "In our tests on 20 non-magnetic metals in r²SCAN, 1.5 times the k-points along each axis changed the highest line's Grüneisen parameter by 3% or less in 18, and by 10 and 14% in the other two.", "The k-points can move a metal's low modes far: in our tests a denser mesh raised one by half in one metal, and made a large imaginary one real in another.", "The values leave out spin–orbit coupling.", "The remaining notes are on the crystal's structure and ground state.", "A real form can lie above another if it is made at high pressure or temperature. DFT can also misrank two forms, as r²SCAN puts rutile above anatase, and hcp Co above bcc.", "r²SCAN puts Eu's filled 4f levels too high, which narrows the gap of a compound of divalent Eu or closes it, and its volume can be 5% too small.", "r²SCAN can choose the wrong magnetic order in a metal."], "caution": "Some of these results are doubtful; see the notes after them.", "values": {"highest_mode_slope_cm-1_per_GPa": 0.6, "highest_mode_gruneisen_parameter": 0.1, "least_gruneisen_parameter_of_modes_from_50_cm-1": -0.6, "modes": [{"frequency_cm-1": 75, "symmetry": "Eu", "allowed_in": "infrared", "gruneisen_parameter": 4.8, "slope_cm-1_per_GPa": 5.3, "kinetic_energy_and_motion": "Eu 74%, Os 23%"}, {"frequency_cm-1": 114, "symmetry": "A2u", "allowed_in": "infrared", "gruneisen_parameter": 3.9, "slope_cm-1_per_GPa": 6.6, "kinetic_energy_and_motion": "Eu 74%, Os 22%"}, {"frequency_cm-1": 119, "symmetry": "B1g", "allowed_in": "Raman", "gruneisen_parameter": -0.6, "slope_cm-1_per_GPa": -1.0, "kinetic_energy_and_motion": "Os 100%"}, {"frequency_cm-1": 165, "symmetry": "Eg", "allowed_in": "Raman", "gruneisen_parameter": 1.0, "slope_cm-1_per_GPa": 2.4, "kinetic_energy_and_motion": "Os 86%"}, {"frequency_cm-1": 326, "symmetry": "A2u", "allowed_in": "infrared", "gruneisen_parameter": 0.12, "slope_cm-1_per_GPa": 0.6, "kinetic_energy_and_motion": "P 86%; stretches Os–P"}, {"frequency_cm-1": 342, "symmetry": "Eu", "allowed_in": "infrared", "gruneisen_parameter": 0.36, "slope_cm-1_per_GPa": 1.8, "kinetic_energy_and_motion": "P 87%; stretches Os–P"}, {"frequency_cm-1": 365, "symmetry": "Eg", "allowed_in": "Raman", "gruneisen_parameter": 0.37, "slope_cm-1_per_GPa": 2.0, "kinetic_energy_and_motion": "P 86%; stretches Os–P"}, {"frequency_cm-1": 410, "symmetry": "A1g", "allowed_in": "Raman", "gruneisen_parameter": 0.1, "slope_cm-1_per_GPa": 0.6, "kinetic_energy_and_motion": "P 100%; stretches Os–P"}], "bulk_modulus_GPa": 67, "percent_change_of_axes_for_1_percent_of_volume": {"a": 0.06, "c": 0.88}}, "structure": {"cell": {"a": 4.055, "c": 10.739}, "sites": [["Eu", "2a", 0, 0, 0], ["Os", "4d", 0, 0.5, 0.25], ["P", "4e", 0, 0, 0.3562]], "relaxed_in": "r²SCAN", "starting_structure": "a calculated one from the Materials Project"}, "ground_state": {"method": "r²SCAN", "program": "dft", "energy_above_hull_meV_per_atom": 8, "magnetic_order": "ferromagnetic"}, "notes_on_the_results": {"notes": ["If it's really a metal, free electrons largely hide the infrared lines.", "A separate calculation of its harmonic spectrum, by frozen waves, found no imaginary mode at its own wavevectors.", "The remaining notes are on the crystal's structure and ground state.", "The crystal lies 8 meV per atom above another structure of this formula, one from our own calculations in space group Fddd."]}, "run_times": {"this_property": ["r²SCAN relaxation in a fixed cell, 5 runs (5 atoms, 972 k-points, spin-polarised): from 10 s (1 step) to 15 s (3 steps) on 16 vCPUs (AMD EPYC), summing to 62 s.", "r²SCAN finite-difference Γ-point phonons with their ground state, 3 runs (5 atoms, 972 k-points, spin-polarised): 1.9 to 2.6 min each on 16 vCPUs (Intel Xeon), summing to 6.5 min.", "Together these used 2.0 vCPU-hours."]}}